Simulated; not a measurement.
{"formula": "BaNiN", "space_group": "Pnma", "property": "surface energy and work function", "of": {"face": "(0 1 0)", "terminations": ["Ni, with BaN at 1.19 Å beneath it as cut", "Ba, with N at 0.13 Å beneath it as cut"]}, "method": {"name": "r²SCAN on a slab", "program": "dft"}, "notes": ["The cut breaks 19.1 Ba–Ni (3.26 to 3.54 Å), 7.6 Ba–N (2.82 to 3.01 Å) and 3.8 Ni–N (1.79 Å) bonds per nm², for the two new faces together.", "The slab's two sides differ, so its energy and stress are their means, and any pair of numbers is in the order of the terminations.", "The slab is bare and stoichiometric. A learned potential (PET-OMat) chose its cut and starting positions, from which r²SCAN relaxed it, with its middle held.", "The remaining notes are on the crystal's structure and ground state.", "r²SCAN can give a metal moments that are too large, or that the real one lacks, and can choose the wrong order."], "caution": "Some of these results are doubtful; see the notes after them.", "values": {"mean_surface_energy_J_per_m2": null, "work_function_eV": null}, "structure": {"cell": {"a": 9.647, "b": 13.664, "c": 5.422}, "sites": [["Ba", "4c", 0.0053, 0.25, 0.0195], ["Ba", "8d", 0.1729, 0.0874, 0.4716], ["Ni", "4a", 0, 0, 0], ["Ni", "8d", 0.1444, 0.6624, 0.4387], ["N", "4c", 0.282, 0.25, 0.1512], ["N", "8d", 0.0721, 0.5769, 0.2252]], "relaxed_in": "r²SCAN", "starting_structure": "a measured one from the Crystallography Open Database", "slab": {"atoms": 72, "thickness_A": 27.3, "surface_cell": {"a": 5.42, "b": 9.65, "gamma": 90.0}}}, "ground_state": {"method": "r²SCAN", "program": "dft", "energy_above_hull_meV_per_atom": 0, "magnetic_order": "antiferromagnetic"}, "notes_on_the_results": {"notes": ["The slab, or the cell that it's set against, may not have kept the crystal's state of spins and orbitals. So its figures are unreliable, and none is given as a value.", "The remaining notes are on the crystal's structure and ground state.", "Without a U, r²SCAN may turn an insulating nitride with moments into a metal: in our tests HSE06 opened a gap of over 0.3 eV in 12 of 40 such metals."], "on_the_method": {"known_error": "None applies, since it gives no value."}}, "run_times": {"this_property": ["The learned potential PET-OMat, first guess at the structure, which DFT may not use (72 atoms): 17 s on 4 vCPUs (AMD EPYC).", "The learned potential PET-OMat, screening and relaxations of candidate slabs (at most 96 atoms, 1 face): 1.7 min on 16 vCPUs (Intel Xeon).", "r²SCAN relaxation in a fixed cell, 3 runs (72 atoms, 28 k-points, spin-polarised, cell with vacuum, 6 steps): 8.7 to 25 min each on 16 vCPUs, summing to 43 min.", "r²SCAN single point, 4 runs (72 atoms, spin-polarised): from 7.7 min (180 k-points) to 31 min (60 k-points, cell with vacuum) on 16 vCPUs, summing to 72 min.", "Together these used 31 vCPU-hours.", "These runs were for 3 cuts of its faces together."]}}